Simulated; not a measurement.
{"formula": "VCo3Ni4", "space_group": "I4/mmm", "property": "optical response and colour of a metal", "method": {"name": "r²SCAN", "program": "dft", "known_error": "In our tests on 21 metals, its reflectance near 633 nm missed the measured one by 4 percentage points in the median, but by 19 to 28 in copper, TiN and AuAl₂, and in an earlier test by 38 in VN."}, "notes": ["The spectrum is that of independent particles, without local fields or spin–orbit coupling. The free electrons' damping isn't calculated, but taken as 0.1 eV. The transitions between bands are smeared by 0.1 eV, and their lifetimes, which would smooth peaks and dips, are left out.", "A reflectance is a flat surface's at normal incidence, and the colour is that of its mirror reflection in daylight. They and ε are means over polarisations. The film is free-standing and has that mean ε, and the sunlight is AM1.5G. The sphere is far smaller than the wavelength, and a value for a range is a mean over photon energy.", "These are the figures of the magnetic order that is given, and can change much with that order. The plasma energy and colour can be far off if the moments are false.", "The lowest plasmon is taken as the first energy at which ε₁ rises through zero with an ε₂ under 2, or under 5 if that zero is sharp. The strongest peak of energy loss can lie far higher. Over 8 eV ε₁ often grazes zero, so the plasmon can be many eV wide, and another zero could have counted. Its energy hasn't been tested against measurement.", "The remaining notes are on the crystal's structure and ground state.", "r²SCAN puts the magnetic metals Cr, Fe and Co too low in energy beside many of their compounds, so one that has been made can seem unstable, most of all where that element is among its competing phases.", "r²SCAN can give a metal moments that are too large, or that the real one lacks, and can choose the wrong order."], "values": {"unscreened_plasma_energy_of_free_electrons_eV": 4.05, "least_unscreened_plasma_energy_over_polarisations_eV": 3.14, "polarisation_of_plasmon_and_onset": "across c", "lowest_plasmon_eV": 12.01, "interband_onset_eV": null, "reflectance_percent": {"450 nm": 69, "550 nm": 70, "633 nm": 69, "650 nm": 69}, "permittivity_at_633_nm": {"ε1": -10, "ε2": 45}, "interband_ε2": {"0.5 eV": 43, "0.75 eV": 46, "1 eV": 45, "1.25 eV": 51, "1.5 eV": 61, "2 eV": 43, "3 eV": 18, "5 eV": 4.9}, "plasmonic_quality_−ε1/ε2_at_633_nm": 0.23, "colour_CIELAB": {"L*": 87, "a*": 0, "b*": 0, "C*": 0}, "sunlight_absorbed_by_an_opaque_piece_percent": 32, "daylight_through_a_10_nm_film_percent": 10, "width_of_hyperbolic_range_eV": 0.0, "absorption_of_a_small_sphere_in_water_um2_per_um3": {"400 to 700 nm": 8.3, "700 to 1350 nm": 2.3}, "mean_interband_ε2_from_800_to_2500_nm": 49}, "structure": {"cell": {"a": 3.454, "c": 14.547}, "sites": [["V", "2a", 0, 0, 0], ["Co", "2b", 0, 0, 0.5], ["Co", "4e", 0, 0, 0.2515], ["Ni", "8g", 0, 0.5, 0.1243]], "relaxed_in": "r²SCAN", "starting_structure": "a calculated one from the Alexandria database"}, "ground_state": {"method": "r²SCAN", "program": "dft", "energy_above_hull_meV_per_atom": 61, "magnetic_order": "ferrimagnetic"}, "notes_on_the_results": {"notes": ["The free electrons' plasma energy is 4.05 eV (4.4 across c and 3.1 along c). The plasmon is given for light polarised across c, where the crystal conducts best. That polarisation's ε₁ first rises through zero at 0.63 eV, but with an ε₂ of 48 that is too damped to count as a plasmon. The lowest zero that is sharp, or has little loss, is the plasmon at 12.01 eV.", "Up to 8 eV, the mean ε₂ of the transitions between bands has local peaks of 62 at 1.6 eV and 6.0 at 6.9 eV. For light polarised across c, the ε₂ of the transitions between bands is already over 1 at 0.3 eV, the lowest energy that is looked at, so no onset is given. A clear window, in which it stays under 1 just above the plasmon, is looked for only where the plasmon lies under 5 eV.", "At 633 nm, depending on the polarisation, it reflects 68% across c and 72% along c, a contrast of 4 points.", "The absorption of a small sphere of it in water has no strong, clear peak between 0.5 and 5 eV, but rises to 106 μm² per μm³ by 5 eV. The sphere's plasmon needs ε₁ near −3.5 and a small ε₂.", "From 1.59 eV to 1.78 eV, ε₁ is negative for one polarisation and positive for another, and that is the widest of several such stretches. But to count as hyperbolic it has to be larger in size than ε₂ in both, and no such range is 0.05 eV wide. Within that stretch it comes nearest at 1.67 eV, where ε is −8.5 + 57i across c and 9.7 + 66i along c."]}, "run_times": {"this_property": ["r²SCAN single point with independent-particle optics (8 atoms, 1,125 k-points, 142 bands, k·p interpolation between the k-points, spin-polarised): 3.5 min on 4 vCPUs (AMD EPYC)."]}}